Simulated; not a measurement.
{"formula": "NdAuAs2", "space_group": "Pnma", "property": "electric field gradients and quadrupole couplings", "method": {"name": "r²SCAN", "program": "our DFT code", "known_error": "These runs use's own PAW data, which differ from the ground state's."}, "notes": ["The gradients are for atoms at rest. Vzz is the tensor's principal value of largest size. A coupling is the size of eQVzz/h, for the isotope's tabulated quadrupole moment Q (Stone, IAEA, INDC(NDS)-0833, 2021). A site's number counts its element's sites in the structure's order.", "Spin–orbit coupling is left out, which can move the gradients at and beside Au. In our tests it moved some heavy elements' by next to nothing, and Bi's in Bi₂Se₃ by over half.", "In our tests on five metals of lanthanides with 4f in the core, each relaxed in both codes, our DFT code's and VASP's gradients at atoms other than the lanthanide and Pt differed by up to a quarter, and small ones and their asymmetries by more.", "Any hyperfine field from the 4f moments of Nd is left out.", "The remaining notes are on the crystal's structure and ground state.", "Nd is calculated as trivalent, with its 4f electrons held in the core, so their moment and levels are left out. Its PAW file is pslibrary's, regenerated with an added f projector that was set by agreement with VASP.", "The ground state's values with spin–orbit coupling are our DFT code's without it, plus the changes that VASP finds in r²SCAN, since our DFT code can't add it with our PAW files that hold 4f electrons in the core."], "caution": "Some of these results are doubtful; see the notes after them.", "values": {"sites": {"Nd": {"Vzz_1e21_V_per_m2": null}, "Au": {"Vzz_1e21_V_per_m2": 11.2, "asymmetry": 0.0, "Vzz_axis": "at 88° to its shortest bond (to As)", "isotope": "197Au", "quadrupole_coupling_size_MHz": 148, "highest_NQR_line_MHz": 74.2}, "As1": {"Vzz_1e21_V_per_m2": -30.4, "asymmetry": 0.37, "isotope": "75As", "quadrupole_coupling_size_MHz": 229, "highest_NQR_line_MHz": 117}, "As2": {"Vzz_1e21_V_per_m2": 16.2, "asymmetry": 0.33, "isotope": "75As", "quadrupole_coupling_size_MHz": 122, "highest_NQR_line_MHz": 62.1}}}, "structure": {"cell": {"a": 20.925, "b": 4.044, "c": 4.148}, "sites": [["Nd", "4c", 0.1172, 0.25, 0.2211], ["Au", "4c", 0.2454, 0.25, 0.6646], ["As", "4c", 0.0024, 0.25, 0.6938], ["As", "4c", 0.3405, 0.25, 0.2287]], "relaxed_in": "r²SCAN", "starting_structure": "a calculated one from the Materials Project"}, "ground_state": {"method": "r²SCAN", "program": "our DFT code", "energy_above_hull_meV_per_atom": 42, "magnetic_order_without_4f_moments": "none"}, "notes_on_the_results": {"notes": ["In 10²¹ V/m², Vzz comes out as +4.32 (asymmetry 0.29) at Nd. That isn't given as a value, since the 4f electrons are frozen as a round shell, which leaves out their own gradient.", "Among the atoms of Au, Vzz lies along 2 different directions.", "By Löwdin's projections in our DFT code, Au's d orbitals hold 9.69 electrons, and dxy + dx²−y² − (dxz + dyz)/2 − dz² is −0.01, with z along the axis of Vzz. These counts move charge from anions to cations, so they compare only between sites with like neighbours, and to about 0.03 electron. A positive imbalance makes Vzz more positive, but uneven p orbitals, which aren't counted, often outweigh it.", "The gradient at Au is less sure than the known error says. Those of linear gold(I) were 11 to 38% too small, and those of square-planar gold(III) up to 1.9 mm/s off, most of all where the measured one is near zero.", "At As1 and As2, a coarser mesh of k-points may change the gradient by up to a quarter, or by 0.04 × 10²¹ V/m² where it is small."]}, "run_times": {"this_property": ["Our DFT code, r²SCAN single point with electric field gradients (16 atoms, 512 k-points): 4.3 min on 4 vCPUs (Intel Xeon).", "Our DFT code, r²SCAN single point with electric field gradients on a coarser k-mesh as a check (16 atoms, 240 k-points): 1.7 min on 4 vCPUs (Intel Xeon).", "Our DFT code, r²SCAN single point (16 atoms, 240 k-points): 30 s on 16 vCPUs (AMD EPYC).", "Together these used 32 vCPU-minutes."]}}